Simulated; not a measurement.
{"formula": "Mn5Si2", "space_group": "P4_12_12", "property": "surface energy and work function", "of": {"face": "(1 0 0)", "termination": "Mn, with Si at 0.36 Å beneath it as cut"}, "method": {"name": "r²SCAN on a slab", "program": "dft", "known_error": "In our r²SCAN tests on four faces of Fe and Ni, work functions were 0.25 to 1.0 eV too low, and Fe's mean surface energy matched measurement; other magnets' are untested."}, "notes": ["The slab was started in the crystal's magnetic order, and no other was tried at the face.", "The surface stress is rough: in our test on one face of a metal, it went from 0.8 to 1.9 N/m with the mesh and the thickness.", "The moments are sizes, for each element's outermost atoms, however deep those lie. Each is within a sphere whose radius is about 0.4 of its atom's shortest bond, so a change in that bond at the face changes the value by that alone.", "The cut isn't flat, but goes round some atoms.", "The cut breaks 37.5 Mn–Mn (2.28 to 3.00 Å) and 22.5 Mn–Si (2.43 to 2.66 Å) bonds per nm², for the two new faces together.", "The slab is bare and stoichiometric. A learned potential (PET-OMat) chose its cut and starting positions, from which r²SCAN relaxed it. A reconstruction may have been missed, and no other thickness was tried.", "The remaining notes are on the crystal's structure and ground state.", "r²SCAN can give a metal moments that are too large, or that the real one lacks, and can choose the wrong order.", "r²SCAN's large moments on Mn made several metals' volumes over 5% too large in our tests."], "caution": "The crystal's structure or ground state is in some doubt; see the notes after the results.", "structure": {"cell": {"a": 8.961, "c": 8.917}, "sites": [["Mn", "4a", 0.05, 0.05, 0], ["Mn", "4a", 0.3569, 0.3569, 0], ["Mn", "8b", 0.0112, 0.6008, 0.829], ["Mn", "8b", 0.0468, 0.1256, 0.2873], ["Mn", "8b", 0.0783, 0.315, 0.8334], ["Mn", "8b", 0.1766, 0.7752, 0.601], ["Si", "8b", 0.029, 0.2306, 0.542], ["Si", "8b", 0.1069, 0.3076, 0.1066]], "relaxed_in": "r²SCAN", "starting_structure": "a measured one from the Crystallography Open Database", "slab": {"atoms": 112, "thickness_A": 17.9, "surface_cell": {"a": 8.92, "b": 8.96, "gamma": 90.0}}}, "values": {"surface_energy_J_per_m2": 1.72, "work_function_eV": 4.02, "tensile_surface_stress_averaged_over_directions_N_per_m": 0.6, "outer_atoms_move_out_from_slab_middle_A": {"Mn": 0.08}, "moment_within_spheres_of_topmost_atoms_μB": {"Mn": 3.72}, "their_moment_within_spheres_in_the_crystal_μB": {"Mn": 2.7}}, "ground_state": {"method": "r²SCAN", "program": "dft", "energy_above_hull_meV_per_atom": 74, "magnetic_order": "ferrimagnetic", "kind_of_order_is_decided_in_this_method": false}, "notes_on_the_results": {"notes": ["The remaining notes are on the crystal's structure and ground state.", "The magnetic order is undecided, since the lowest states are too close to rank with confidence.", "A non-collinear magnetic order, of which none was calculated, is likely to be lower.", "In its magnetic order, a distortion shifts atoms by up to 0.06 Å, which is averaged out in the structure that is given."]}, "run_times": {"this_property": ["The learned potential PET-OMat, first guess at the structure, which DFT may not use (56 atoms): 12 s on 4 vCPUs (AMD EPYC).", "The learned potential PET-OMat, screening and relaxations of candidate slabs, 6 runs: from 7 s (at most 96 atoms) to 2.9 min (at most 118 atoms, 5 faces) on 16 vCPUs, summing to 6.4 min.", "r²SCAN relaxation in a fixed cell, 2 runs (112 atoms, spin-polarised, cell with vacuum): 11 min (25 k-points, 6 steps) and 33 min (15 k-points, 13 steps) on 16 vCPUs (AMD EPYC).", "r²SCAN relaxation in a fixed cell, 2 runs (112 atoms, 25 k-points, spin-polarised, cell with vacuum, 6 steps): 9.6 to 11 min each on 32 vCPUs (AMD EPYC).", "r²SCAN single point, 5 runs (spin-polarised): from 5.8 min (56 atoms, 392 k-points) to 13 min (112 atoms, 49 k-points, cell with vacuum) on 16 vCPUs, summing to 50 min.", "r²SCAN single point, 2 runs (112 atoms, 49 k-points, spin-polarised, cell with vacuum): 13 to 17 min each on 32 vCPUs (Intel Xeon).", "Together these used 54 vCPU-hours.", "These runs were for 4 cuts of its faces together."]}}